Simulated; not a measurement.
{"formula": "Ta2NbW3Mo6", "space_group": "Immm", "property": "surface energy and work function", "of": {"face": "(1 0 0)", "termination": "Ta2NbW3Mo6, with Ta2NbW3Mo6 at 2.25 Å beneath it as cut"}, "method": {"name": "r²SCAN on a slab", "program": "dft", "known_error": "In our r²SCAN tests, work functions were 0.2 eV too low on average and up to 0.7 (37 faces of 16 crystals), and five elements' mean surface energies within 21% of measurement; compounds' are untested."}, "notes": ["The surface stress is rough: in our test on one face of a metal, it went from 0.8 to 1.9 N/m with the mesh and the thickness.", "The cut breaks 13.9 Mo–Mo (3.18 to 3.19 Å), 13.9 W–Mo (2.76 Å), 9.3 Ta–Mo (2.76 Å), 9.3 Ta–W (3.18 Å), 4.6 Nb–Mo (2.76 Å) and 4.6 Nb–W (3.19 Å) bonds per nm², for the two new faces together.", "The slab is bare and stoichiometric. A learned potential (PET-OMat) chose its cut and starting positions, from which r²SCAN relaxed it. A reconstruction may have been missed, and no other thickness was tried.", "The values leave out spin–orbit coupling."], "structure": {"cell": {"a": 4.505, "b": 6.377, "c": 13.514}, "sites": [["Ta", "4i", 0, 0, 0.3335], ["Nb", "2a", 0, 0, 0], ["W", "2d", 0.5, 0, 0.5], ["W", "4j", 0.5, 0, 0.1675], ["Mo", "4h", 0, 0.2506, 0.5], ["Mo", "8l", 0, 0.2497, 0.1665]], "relaxed_in": "r²SCAN", "starting_structure": "a calculated one from the Alexandria database", "slab": {"atoms": 60, "thickness_A": 11.3, "surface_cell": {"a": 6.38, "b": 13.51, "gamma": 90.0}}}, "values": {"surface_energy_J_per_m2": 3.12, "work_function_eV": 4.6, "tensile_surface_stress_averaged_over_directions_N_per_m": 3.9, "outer_atoms_move_out_from_slab_middle_A": {"Mo": -0.04, "W": -0.15, "Ta": -0.03, "Nb": 0.0}}, "ground_state": {"method": "r²SCAN", "program": "dft", "energy_above_hull_meV_per_atom": 3, "magnetic_order": "none"}, "run_times": {"this_property": ["The learned potential PET-OMat, first guess at the structure, which DFT may not use (12 atoms): 8 s on 4 vCPUs (Intel Xeon).", "The learned potential PET-OMat, screening and relaxations of candidate slabs, 3 runs (at most 112 atoms): from 19 s (1 face) to 3.5 min (15 faces) on 16 vCPUs, summing to 4.4 min.", "r²SCAN relaxation in a fixed cell, 4 runs (cell with vacuum): from 21 s (24 atoms, 48 k-points, 6 steps) to 1.8 min (48 atoms, 20 k-points, 5 steps) on 16 vCPUs, summing to 4.9 min.", "r²SCAN single point, 8 runs: from 23 s (24 atoms, 108 k-points, cell with vacuum) to 3.7 min (48 atoms, 42 k-points, cell with vacuum) on 16 vCPUs, summing to 9.5 min.", "Together these used 5.0 vCPU-hours.", "These runs were for 4 cuts of its faces together."]}}